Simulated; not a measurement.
{"formula": "YAgNiF6", "space_group": "P-31c", "property": "magnetic ordering temperature, exchange couplings and magnons", "method": {"name": "r²SCAN+U (U = 2.4 eV on Ni) fit to collinear orders' energies, with a classical Monte Carlo", "program": "The DFT code and UppASD 6.0.2", "known_error": "On oxides and fluorides with a U it was mostly too low, and came within a quarter of the measured ordering temperature for 7 of 9 in our first test but only 1 of 11 in a second, where it gave 0.1 to 2 times the measured one, and it was far too high for a ferromagnetic iodide."}, "notes": ["These values belong to the calculated collinear order, which may well not be the real one, and another order would have others.", "The couplings are from the energies of collinear orders, with the relaxed crystal held. 10 runs were made, in cells of up to 36 atoms. The k-meshes have 16 to 48 points.", "The model leaves out anisotropy, which can hold a collinear order against a small gain.", "The Curie–Weiss temperature is much rougher than an ordering temperature, and can have the wrong sign where couplings compete.", "A coupling's neighbours are the number of such pairs that an atom of its first site has, on average.", "With the same couplings, quantum spins S would have mean-field and Curie–Weiss temperatures (S + 1)/S times as large as these classical ones.", "With a U the couplings and magnons may still be too strong. Classical spins order too low, which can hide that in the temperature.", "The remaining notes are on the crystal's structure and ground state.", "In our tests on five chlorides and bromides, the gap in r²SCAN with a U was up to 1.5 eV too narrow. We have tested no fluoride, whose gap may be several eV too narrow.", "r²SCAN+U can choose the wrong magnetic order, or give one to a crystal that really has none."], "caution": "Some of these results are doubtful; see the notes after them.", "values": {"neel_temperature_K": null, "mean_field_temperature_K": null, "curie_weiss_temperature_K": -0.87, "model_keeps_the_order": false, "magnon_bandwidth_meV": null, "mean_spins_with_what_they_induce_μB": {"Ni": 2.0}, "chief_couplings": [{"pair": "Ni–Ni", "distance_Å": 5.65, "neighbours": 6, "spins": "parallel", "J_meV": -0.01}, {"pair": "Ni–Ni", "distance_Å": 5.84, "neighbours": 6, "spins": "opposed", "J_meV": -0.02}, {"pair": "Ni–Ni", "distance_Å": 8.12, "neighbours": 6, "spins": "opposed", "J_meV": 0.0}]}, "structure": {"cell": {"a": 5.65, "c": 9.683}, "sites": [["Ag", "2b", 0, 0, 0], ["Y", "2c", "1/3", "2/3", 0.25], ["Ni", "2d", "2/3", "1/3", 0.25], ["F", "12i", 0.0227, 0.3776, 0.6379]], "relaxed_in": "r²SCAN+U (U = 2.4 eV on Ni)", "starting_structure": "a calculated one from the Alexandria database"}, "ground_state": {"method": "r²SCAN+U", "program": "dft", "energy_above_hull_meV_per_atom": 120, "magnetic_order": "antiferromagnetic", "kind_of_order_is_decided_in_this_method": false}, "notes_on_the_results": {"notes": ["They are fitted to E = −Σ J e·e over pairs of unit vectors, so a positive J favours parallel spins. There are 3 couplings, out to 8.1 Å, which take in those of longer bonds. The fit misses the energies by 0.00 meV per spin, where those energies span 0.15 meV per spin.", "All of one atom's couplings add up to: Ni +0.06 meV. In such a sum each counts as positive where it favours this order. In the model, parallel spins lie 0.14 meV per spin above this order, with the structure held.", "Cooled in UppASD, the model ends in a spiral or canted state, 0.01 meV per spin below this order. That gain is 29.9% of the cooled state's energy. In that state the Ni–Ni pairs at 5.65 Å that are parallel in this order have a mean cosine of 0.00, and the Ni–Ni pairs at 5.84 Å that are opposed in this order have a mean cosine of −0.58.", "In a classical Monte Carlo (UppASD) the cooled state orders at 0.10 K, against 0.32 K in mean field. Since that state isn't the collinear order that was calculated, neither of its temperatures is given as a value. In one direction its order has next to no stiffness, since its layers or chains are hardly coupled or since couplings cancel, and a lone layer or chain of such spins never quite orders. So the Monte Carlo's figure is only an estimate: the temperature at which the order spreads across the finite sample that was simulated, or across one of its layers. Whether and where the real crystal orders would depend on its anisotropy and on quantum fluctuations, which are left out.", "The remaining notes are on the crystal's structure and ground state.", "The magnetic order is undecided, since the lowest states are too close to rank with confidence.", "The gap depends on the order: in r²SCAN+U and on the same k-points, another state, with a net moment of 2.0 μB per formula unit, has a gap that is 0.06 eV narrower."]}, "run_times": {"this_property": ["r²SCAN+U single point, 2 runs (18 atoms, 48 k-points, spin-polarised): 16 to 24 s each on 4 vCPUs (AMD EPYC).", "r²SCAN+U single point, 8 runs (36 atoms, spin-polarised): from 11 s to 21 s (both of those: 32 k-points) on 16 vCPUs (AMD EPYC), summing to 2.3 min.", "UppASD, classical Heisenberg Monte Carlo temperature scan with the model's ground state (2 spins and 18 couplings per cell, supercells of some thousands of spins): 17 s on 16 vCPUs (Intel Xeon).", "Together these used 43 vCPU-minutes."]}}